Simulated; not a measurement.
{"reaction": "Mo(nPr)Cl5 → MoCl5 + nPr", "what": "Loss of nPr from pentachloro(propyl)molybdenum as a radical, in the gas", "ligands": {"nPr": "propyl"}, "about": "Each species is calculated as one uncharged molecule in vacuum, in its lowest form found, whatever its form in a real solid, liquid or vapour. Molecules are chosen to fill series, and some have never been made.", "series": ["Loss of X from MoCl5X as a radical, in the gas"], "method": {"program": "The DFT code, in Gaussian basis sets, with all electrons and scalar relativity (X2C).", "structures": "Shapes, conformers and spins were searched with the learned potential OrbMol-v2. The lowest few of each spin were then relaxed in PBE0-D3(BJ), which also gave the harmonic vibrations. That used x2c-TZVPPall on C and H, and the energies' basis on other atoms.", "energies": "Single points on those structures, each with a search for lower electronic states, in x2c-TZVPPall (quadruple zeta from K on) with added diffuse functions, and with no counterpoise correction. Open shells are unrestricted, and so is a singlet where that lowers it. Each species has the spin that is lowest in ωB97M-V, which is the main method. ωB97M(2) is a double hybrid. Its second-order term can fail badly for a partly filled d shell, above all in the first row.", "CCSD(T)": "On restricted Hartree–Fock orbitals, in x2c-TZVPPall, plus MP2's change on going to x2c-QZVPPall with added diffuse functions. Hf to Hg instead have cc-pwCVTZ-PP and cc-pwCVQZ-PP, with core potentials. The valence is correlated, with any shells just under it, and the rest is frozen. It isn't extrapolated to a complete basis.", "thermal_terms": "An ideal gas at 1 bar, of rigid rotors with PBE0-D3(BJ)'s unscaled harmonic vibrations. The entropy of modes under about 100 cm⁻¹ is damped by Grimme's formula. Only one conformer counts, so entropies and free energies of floppy molecules are rough. All the methods share these terms, and the spin–orbit shift.", "charges_and_bond_orders": "Intrinsic charges and spin populations come from the DFT code's own form of intrinsic atomic orbitals, and bond orders are Wiberg–Mayer indices in similar orbitals.", "spin_orbit_coupling": "Its shift is that of self-consistent two-component PBE0, in a triple-zeta basis with spin–orbit core potentials on heavy atoms. A light degenerate radical has its first-order lowering instead, and a free F, Cl or Br atom has its hydride's shift plus that lowering (an atom's from the DFT code's built-in PBE atom)."}, "check_against_measurements": "On 30 measured transition metals' bond enthalpies (nearly all to F, Cl or methyl, and none of them to Zr or Hf), ωB97M-V is off by a mean of 18 kJ/mol (4.8%), and passes the marks that were set beforehand. Its changes between like molecules are 23% off, and 47 of the 49 clear ones have the right sign. The other methods' mean errors are PBE0-D3(BJ) 3.7%, r²SCAN-D4 6.2%, ωB97M(2) 5.3%, CCSD(T) 3.8% on 25. CCSD(T)'s leaves out 1 case with a free Cu atom or opposed spins, withheld by a rule made after this check showed that such values can be far off.", "check_of_the_search": "Of 139 random reactions that were searched again, with 2.5 times the effort and other random starts, 0 of 263 species and 2 of 32 saddles came out over 4 kJ/mol lower. The largest fall in a barrier was 41 kJ/mol (13%). The reaction enthalpies moved by a mean of 0.1 kJ/mol (0.04%). That leaves out 1 whose repeat hadn't ended.", "doubts": ["Some of these results are doubtful; see the notes after them."], "products_less_reactants": {"enthalpy_at_298_K_kJ_per_mol": {"ωB97M-V": 59.0, "PBE0-D3(BJ)": 57.6, "r²SCAN-D4": 60.0, "ωB97M(2)": 89.1, "CCSD(T)": 88.2}, "agreement": "The 5 values agree on its sign. They span 32 kJ/mol, or 53% of ωB97M-V's.", "its_parts_kJ_per_mol": {"ωB97M-V electronic energy": 71.5, "spin–orbit shift": -1.6, "PBE0-D3(BJ) zero-point energy": -15.6, "heating to 298 K": 4.6}, "PBE0-D3(BJ)_entropy_at_298_K_J_per_mol_K": 203, "ωB97M-V_Gibbs_energy_at_1_bar_kJ_per_mol": {"298 K": -2, "500 K": -42, "700 K": -82}, "D3(BJ)_dispersion's_part_of_PBE0's_value_kJ_per_mol": 23.7}, "the_broken_bond_in_PBE0-D3(BJ)": {"ligand": "nPr", "distances_Å": {"Mo–C": 2.209}, "bond_order": 0.75, "relaxed_force_constant_N_per_m": 135, "ligand's_intrinsic_charge_e": 0.15, "ligand's_Bader_charge_e": 0.11, "electronic_energy_to_part_the_unrelaxed_fragments_kJ_per_mol": 179, "their_relaxation_afterwards_kJ_per_mol": {"the rest": -89, "the ligand": -20}}, "ceilings_on_the_rate": {"method": "A rough ceiling, as no path was searched: the equilibrium constant, times the rate at which the two products would rejoin if every collision of hard spheres 5 Å across did so, and at most kT/h. A barrier to rejoining, a change of spin or the need to line up makes the real rate lower, perhaps by powers of ten. It's the forward rate alone, in the high-pressure limit, so a small molecule at a reactor's pressure can be far slower, and a surface far faster. The rates aren't checked against measurements, and an error of 10 kJ/mol changes one 8-fold at 300 °C. The methods share their entropies, whose error can be tenfold too, and isn't in the spread.", "200 °C": {"log10_of_the_rate_per_s": {"ωB97M-V": 13.0, "PBE0-D3(BJ)": 13.0, "r²SCAN-D4": 13.0, "ωB97M(2)": 10.5, "CCSD(T)": 10.6}, "spread_across_methods_in_powers_of_ten": 2.5, "at the cap that kT/h sets": ["ωB97M-V", "PBE0-D3(BJ)", "r²SCAN-D4"]}, "300 °C": {"log10_of_the_rate_per_s": {"ωB97M-V": 13.1, "PBE0-D3(BJ)": 13.1, "r²SCAN-D4": 13.1, "ωB97M(2)": 12.2, "CCSD(T)": 12.3}, "spread_across_methods_in_powers_of_ten": 0.9, "at the cap that kT/h sets": ["ωB97M-V", "PBE0-D3(BJ)", "r²SCAN-D4"]}, "400 °C": "In every method it's at the cap that kT/h sets, 10^13.1 per s, so the energies don't limit it."}, "species": [{"species": "Mo(nPr)Cl5", "name": "pentachloro(propyl)molybdenum", "formula": "C3H7Cl5Mo", "spin": "singlet", "starts_relaxed": {"by the learned potential": 32, "by DFT, until clearly higher": 2}, "in_PBE0-D3(BJ)": {"bonds_to_the_centre": [{"ligand": "nPr", "count": 1, "distances_Å": {"Mo–C": 2.209}, "bond_order": 0.75, "relaxed_force_constant_N_per_m": 135, "ligand's_intrinsic_charge_e": 0.15}, {"ligand": "Cl", "count": 1, "distances_Å": {"Mo–Cl": 2.382}, "bond_order": 0.75, "relaxed_force_constant_N_per_m": 156, "ligand's_intrinsic_charge_e": -0.34}, {"ligand": "Cl", "count": 2, "distances_Å": {"Mo–Cl": 2.266}, "bond_order": 0.95, "relaxed_force_constant_N_per_m": 212, "ligand's_intrinsic_charge_e": -0.23}, {"ligand": "Cl", "count": 1, "distances_Å": {"Mo–Cl": 2.254}, "bond_order": 1.02, "relaxed_force_constant_N_per_m": 230, "ligand's_intrinsic_charge_e": -0.18}, {"ligand": "Cl", "count": 1, "distances_Å": {"Mo–Cl": 2.35}, "bond_order": 0.74, "relaxed_force_constant_N_per_m": 158, "ligand's_intrinsic_charge_e": -0.36}], "angles_degrees": {"C–Mo–Cl": [72, 82, 83, 125, 150], "Cl–Mo–Cl": [78, 85, 89, 90, 93, 95, 99, 101, 159, 163]}, "centre's_charge_e": {"intrinsic": 1.2, "Bader": 2.09}, "dipole_moment_D": 4.69, "highest_filled_level_eV": -7.7, "orbital_gap_eV": 2.79, "zero_point_energy_kJ_per_mol": 264.9, "entropy_at_298_K_J_per_mol_K": 485, "strongest_harmonic_infrared_bands_[cm⁻¹,km/mol]": [[335, 113], [395, 155], [410, 116], [2499, 59], [3067, 16]], "atoms_Å": "Mo 0.000 0.000 0.000; C 0.380 0.602 -3.656; C 0.960 0.024 -2.376; C 0.301 -1.184 -1.840; H 0.570 -0.090 -4.478; H -0.696 0.746 -3.575; H 0.840 1.559 -3.896; H 2.043 -0.101 -2.406; H 0.895 0.881 -1.615; H -0.653 -1.450 -2.275; H 0.923 -2.040 -1.622; Cl -0.926 -2.166 0.351; Cl 2.140 -0.648 0.368; Cl -1.836 0.723 -1.111; Cl -0.706 0.148 2.136; Cl 0.652 2.240 0.280"}}, {"species": "MoCl5", "name": "molybdenum pentachloride", "formula": "Cl5Mo", "spin": "doublet", "⟨S²⟩_in_ωB97M-V": 0.757, "starts_relaxed": {"by the learned potential": 16, "by DFT, until clearly higher": 6}, "in_PBE0-D3(BJ)": {"bonds_to_the_centre": [{"ligand": "Cl", "count": 2, "distances_Å": {"Mo–Cl": 2.229}, "bond_order": 1.02, "relaxed_force_constant_N_per_m": 234, "ligand's_intrinsic_charge_e": -0.21}, {"ligand": "Cl", "count": 2, "distances_Å": {"Mo–Cl": 2.291}, "bond_order": 0.89, "relaxed_force_constant_N_per_m": 210, "ligand's_intrinsic_charge_e": -0.31}, {"ligand": "Cl", "count": 1, "distances_Å": {"Mo–Cl": 2.205}, "bond_order": 1.07, "relaxed_force_constant_N_per_m": 226, "ligand's_intrinsic_charge_e": -0.17}], "angles_degrees": {"Cl–Mo–Cl": [89, 93, 119, 121, 174]}, "centre's_charge_e": {"intrinsic": 1.2, "Bader": 2.09}, "centre's_intrinsic_spin_population": 0.89, "dipole_moment_D": 0.82, "highest_filled_level_eV": -7.73, "orbital_gap_eV": 2.44, "zero_point_energy_kJ_per_mol": 17.7, "entropy_at_298_K_J_per_mol_K": 401, "strongest_harmonic_infrared_bands_[cm⁻¹,km/mol]": [[151, 13], [180, 4], [396, 198], [429, 148], [452, 115]], "atoms_Å": "Mo 0.000 0.000 0.000; Cl -1.721 0.029 -1.417; Cl -1.262 -1.284 1.418; Cl 0.102 1.559 1.590; Cl 1.571 -1.539 -0.168; Cl 1.106 1.438 -1.401"}}, {"species": "nPr", "name": "propyl radical", "formula": "C3H7", "smiles": "[CH2]CC", "spin": "doublet", "⟨S²⟩_in_ωB97M-V": 0.753}], "notes_on_the_results": {"doubts": ["ωB97M-V's reaction energy is 29 kJ/mol below CCSD(T)'s 101 (both electronic), so the main value is unsure."]}, "run_times": ["search over shapes, conformers and spins, with the learned potential OrbMol-v2, 3 runs (6 to 16 atoms): 22 to 132 s each on 4 vCPUs (AMD EPYC).", "PBE0-D3(BJ) relaxations and vibrations, in the DFT code (16 atoms): 429 s on 8 vCPUs (AMD EPYC).", "single points in four functionals, with PBE0's charges and bond orders, in the DFT code (16 atoms): 636 s on 8 vCPUs (AMD EPYC).", "PBE0-D3(BJ) relaxations and vibrations, in the DFT code, 2 runs (6 to 10 atoms): 15 to 1,957 s each on 4 vCPUs (AMD EPYC).", "single points in four functionals, with PBE0's charges and bond orders, in the DFT code, 2 runs (6 to 10 atoms): 35 to 144 s each on 4 vCPUs (AMD EPYC).", "PBE0 single points without and with spin–orbit coupling, in the DFT code (16 atoms): 67 s on 8 vCPUs (AMD EPYC).", "CCSD(T) in a triple-zeta basis, and MP2 in a quadruple-zeta one, in the DFT code (16 atoms): 669 s on 32 vCPUs (AMD EPYC).", "PBE0 single points without and with spin–orbit coupling, in the DFT code, 2 runs (6 to 10 atoms): 13 to 94 s each on 4 vCPUs (AMD EPYC).", "CCSD(T) in a triple-zeta basis, and MP2 in a quadruple-zeta one, in the DFT code (6 atoms): 484 s on 16 vCPUs (AMD EPYC).", "CCSD(T) in a triple-zeta basis, and MP2 in a quadruple-zeta one, in the DFT code (10 atoms): 22 s on 8 vCPUs (AMD EPYC).", "PBE0-D3(BJ) single points of the two unrelaxed fragments, in the DFT code (6 atoms): 20 s on 8 vCPUs (AMD EPYC)."]}